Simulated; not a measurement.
{"formula": "Mg17Zn11Si", "space_group": "Cm", "property": "plasma frequency and Fermi velocity", "method": {"name": "r²SCAN", "program": "The DFT code and BoltzTraP2 26.3.1", "known_error": "In our tests on 28 metals, its plasma frequencies missed the measured ones by 13% in the median and were mostly too high, most of all in the magnets Fe and FeSn, at 1.7 and 2.6 times the measured."}, "notes": ["BoltzTraP2 interpolated the bands from 6992 irreducible k-points. The sums over the Fermi surface are at 300 K, without spin–orbit coupling. The plasma frequency is Drude's, unscreened. All electrons are taken to have one mean free path λ, which isn't calculated. Correlations that make electrons heavier are left out."], "structure": {"cell": {"a": 10.159, "b": 14.304, "c": 8.867, "beta": 125.22}, "sites": [["Mg", "2a", 0, 0, 0], ["Mg", "2a", 0.0221, 0, 0.6261], ["Mg", "2a", 0.2875, 0, 0.5776], ["Mg", "2a", 0.684, 0, 0.2879], ["Mg", "2a", 0.6898, 0, 0.954], ["Mg", "4b", 0.0102, 0.3249, 0.2868], ["Mg", "4b", 0.0259, 0.3418, 0.6886], ["Mg", "4b", 0.1336, 0.1568, 0.8951], ["Mg", "4b", 0.1978, 0.1978, 0.6061], ["Mg", "4b", 0.2235, 0.1431, 0.2897], ["Mg", "4b", 0.3832, 0.3021, 0.9698], ["Zn", "2a", 0.3231, 0, 0.1145], ["Zn", "4b", 0.1854, 0.3158, 0.1052], ["Zn", "4b", 0.273, 0.4074, 0.652], ["Zn", "4b", 0.3646, 0.3173, 0.4749], ["Zn", "4b", 0.4154, 0.0928, 0.9254], ["Zn", "4b", 0.4611, 0.4099, 0.2889], ["Si", "2a", 0.4949, 0, 0.467]], "relaxed_in": "r²SCAN", "starting_structure": "a calculated one from the Alexandria database"}, "values": {"plasma_frequency_eV": 3.67, "rms_fermi_velocity_1e5_m_per_s": 5.25, "resistivity_times_mean_free_path_1e-16_ohm_m2": 20.9, "lowest_plasma_frequency_eV": 3.53, "highest_plasma_frequency_eV": 3.78, "resistivity_times_mean_free_path_along_best_axis_1e-16_ohm_m2": 19.6, "resistivity_times_mean_free_path_along_worst_axis_1e-16_ohm_m2": 22.6}, "ground_state": {"method": "r²SCAN", "program": "dft", "energy_above_hull_meV_per_atom": 57, "magnetic_order": "none"}, "notes_on_the_results": {"notes": ["The plasma frequency is 3.78 eV along b, 3.69 at 19° from c and 3.53 at 19° from the normal to the bc plane, with a root mean square of 3.67. On their own k-mesh, these sums have 0.34 states per eV and atom at the Fermi level.", "The resistivity times λ is 19.6 × 10⁻¹⁶ Ω m² along b, 20.8 at 19° from c and 22.6 at 19° from the normal to the bc plane, with a harmonic mean of 20.9."]}, "run_times": {"this_property": ["r²SCAN single point with band energies, 17 runs (29 atoms, 96 k-points): from 43 s (bands at 145 k-points) to 15 min (bands at 1,187 k-points) on 16 vCPUs, summing to 87 min.", "BoltzTraP2, band interpolation and Boltzmann transport, 5 runs (29 atoms, 15 bands): from 4 s (54 irreducible k-points) to 35 s (2,373 irreducible k-points) on 4 vCPUs, summing to 64 s.", "BoltzTraP2, band interpolation and Boltzmann transport (29 atoms, 15 bands, 6,992 irreducible k-points): 2.4 min on 32 vCPUs (AMD EPYC).", "Together these used 25 vCPU-hours."]}}